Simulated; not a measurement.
{"property": "adsorption energy", "adsorbate": "TiF4", "adsorbate_name": "titanium tetrafluoride", "adsorbate_formula": "F4Ti", "surface": "bare TiN(100)", "series": ["Adsorption of compounds of Ti on bare TiN(100), changing the ligands", "Adsorption of the compounds MF4 on bare TiN(100), changing the central atom M", "Adsorption of TiF4 on the metals, nitrides and oxides that meet in selective deposition, changing the surface"], "definition": "The energy of the slab with one adsorbate, less those of the relaxed clean slab and the free adsorbate, so that a negative one means binding. It has no zero-point, thermal or spin–orbit term.", "method": "Plane-wave PAW DFT, with a dipole correction and Gaussian smearing of 0.2 eV, extrapolated to none. r²SCAN+rVV10 relaxed the slabs at a cutoff of 570 eV with a shifted 2×2 mesh, and their energies are single points with a Γ-centred 3×3 mesh. rev-vdW-DF2 and vdW-DF2 each relaxed the lowest structure and its references again, with no search of its own (so a looser form may be lower in it) and with the slab scaled to its own lattice, at 510 eV (570 for vdW-DF2). The free adsorbate is in a box, at Γ with 0.01 eV of smearing. The DFT code's cutoffs are the middle of a smooth edge, and its single points have its search for lower electronic states. The slab's runs have no spin, and that with the adsorbate was tested for a magnetic state.", "slab": "The slab was cut from the bulk crystal, with 4 atomic layers. The lowest 2 are held at the bulk's places. Its cell has 52 Ti and 52 N, and one adsorbate on one side, which is 0.86 per nm².", "search": "The learned potential PET-MAD with D3 and another learned potential proposed poses from 208 starts and 48 further moves. DFT took a few steps in 4 trials, and went on to relax 1. The search was for the whole molecule, and didn't look for its reactions, whose products may lie much lower. Starts were put in contact, so a barrier may lie between the gas and a structure here.", "known_errors": "Against 5 measured energies of small molecules on RuO₂, IrO₂ and TiN, r²SCAN+rVV10 failed our check. It missed them by 0.47 eV on average (41% of their mean), mostly binding too strongly. The other methods' errors in the energies were 31% in rev-vdW-DF2, 17% in vdW-DF2 and 36% in RPBE. None of those adsorbates had F or Ti. Against the RPA on its own structures, on Cu, Ru, Mo and TiN, r²SCAN+rVV10 bound molecules more strongly by 0.42 eV on average (44%, in 38 cases), and atoms and radicals by 0.45 eV (12%, in 17). rev-vdW-DF2 did so by 21% and 13%. In 70 random cases, two searches that were at least as thorough as this one differed by over 0.05 eV in five (by up to 1.2 eV, or about 50%), and in a sixth only one of them found a minimum with the molecule whole. So a lower structure is missed in a few per cent or more. In 25 cases, 1.3 to 2 times the area moved the energy by 0.02 eV on average (1%), and 0.19 at most. On ten metallic faces two more held layers moved CO's and O's energies by 0.06 eV on average (2%), and by 0.13 at most. ", "adsorption_energy_eV": {"r²SCAN+rVV10": -3.66, "rev-vdW-DF2": -3.03, "vdW-DF2": -3.02}, "agreement": "The 3 functionals agree on the sign. They span 0.64 eV, or 17% of r²SCAN+rVV10's value.", "log10_of_the_desorption_rate_per_s": {"about": "Only an estimate, which takes the binding energy for the barrier. Its prefactor of 1e16 per second is assumed, and could be off by two or three powers of ten. Each 0.1 eV of error in the energy is about another, and r²SCAN+rVV10 mostly binds too strongly, so the true rate is probably higher, and may lie outside the range. A reaction may come first.", "150 °C": {"r²SCAN+rVV10": -28, "range_over_the_functionals": [-28, -20]}, "300 °C": {"r²SCAN+rVV10": -16, "range_over_the_functionals": [-16, -11]}}, "in_r²SCAN+rVV10": {"geometry": {"about": "A bond here is a distance within 0.4 Å of the sum of two covalent radii, or 0.3 Å with H.", "binding": "Its Ti is bonded to 1 N of the surface; 4 of its F are each bonded to 1 Ti of the surface.", "bonds_to_the_surface": {"adsorbate Ti (which had bonds to 4 F) to surface N (which had bonds to 5 Ti)": {"ang": [1.88], "bond_index_ICOBI": [0.97]}, "adsorbate F (which had bonds to 1 Ti) to surface Ti (which had 5 N among its neighbours)": {"ang": [2.11, 2.11, 2.11, 2.12], "bond_index_ICOBI": [0.27, 0.27, 0.27, 0.27]}}, "height_of_its_lowest_Ti_over_the_outermost_N_and_Ti_ang": 1.94, "its_most_changed_bonds_free_and_adsorbed_ang": {"Ti–F": [[1.748, 1.936], [1.748, 1.936], [1.748, 1.936], [1.748, 1.936]]}, "largest_move_in_the_slab_but_for_H_ang": {"Ti": 0.14}, "shortest_distance_to_its_periodic_images_ang": 7.03}, "parts_of_the_energy_eV": {"straining_the_slab": 0.65, "straining_the_adsorbate": 3.56, "joining_the_two_in_those_shapes": -7.87}, "rVV10's_term_within_the_whole_eV": -0.42, "bader_charges_e": {"net_on_the_adsorbate's_atoms": -0.92, "at_its_closest_bonds_before_and_after": {"adsorbate Ti (which had bonds to 4 F)": [2.42, 2.09], "surface N (which had bonds to 5 Ti)": [-1.78, -1.79], "adsorbate F (which had bonds to 1 Ti)": [-0.61, -0.75], "surface Ti (which had 5 N among its neighbours)": [1.84, 1.9]}}, "dipole_of_the_free_adsorbate_debye": 0.0, "work_function_clean_and_covered_eV": [2.78, 3.44], "d_band_centre_of_the_clean_site_from_the_fermi_level_eV": {"Ti": 0.83}, "vibrations": {"about": "Harmonic and unscaled. The slab is fixed but for atoms bonded to the adsorbate (unless 6.5 or more times as heavy as their partner), so some modes are partly the slab's. The zero-point change is with all of it fixed. The adsorbed list has only modes with over 12% of their kinetic energy on the adsorbate, so it may lack the Ti–N stretching against the surface, in which mostly the slab's lighter atom moves. Modes against the surface are rough, and those under 100 cm⁻¹ aren't listed.", "free_per_cm": [801, 798, 798, 707, 214, 213, 213, 188, 188], "adsorbed_per_cm": [700, 544, 544, 495, 452, 340, 305, 304, 298, 274, 267, 253, 251, 245, 245, 241, 238, 232, 231, 204, 203, 196, 191, 141, 118, 118], "change_of_zero_point_energy_on_adsorption_eV": 0.03}, "structure": {"about": "In Å, from the slab's nearest atom, with z along the outward normal.", "cell_ang": [[10.77, 0.0, 0.0], [0.0, 10.77, 0.0], [0.0, 0.0, 23.0]], "adsorbate": ["Ti 0.00 0.00 1.88", "F -1.89 -0.37 2.06", "F 1.89 0.38 2.06", "F -0.38 1.89 2.06", "F 0.38 -1.89 2.06"], "nearest_atoms_of_the_slab": ["N 0.00 0.00 0.00", "Ti -2.16 -0.42 -0.04", "Ti -0.42 2.16 -0.04", "Ti 2.16 0.42 -0.04", "Ti 0.42 -2.16 -0.04", "N -2.51 1.67 -0.04", "N 2.51 -1.67 -0.04", "N 1.67 2.51 -0.04", "N -1.67 -2.51 -0.04", "N -4.16 -0.84 -0.01", "N -0.84 4.16 -0.01", "N 4.16 0.84 -0.01", "N 0.84 -4.16 -0.01", "Ti 3.73 2.91 -0.15", "Ti -2.91 3.73 -0.15", "Ti -3.73 -2.91 -0.15", "Ti 2.91 -3.73 -0.15", "Ti -4.57 1.25 -0.15", "Ti 4.57 -1.25 -0.15", "Ti 1.25 4.58 -0.15", "Ti -1.25 -4.57 -0.15"]}}, "as_the_other_functionals_relaxed_it": {"rev-vdW-DF2": {"lattice_longer_by_percent": 0.1, "bond_from_its_Ti_to_N_ang": 1.88}, "vdW-DF2": {"lattice_longer_by_percent": 2.5, "bond_from_its_Ti_to_N_ang": 1.9}}, "orbital_levels_from_the_vacuum_eV": {"about": "An empty level within 1.2 eV of the vacuum is left out.", "r²SCAN+rVV10": {"free_adsorbate": {"highest_filled": -10.9, "lowest_empty": -3.96}}}, "runs_below": "They are those on the slab with its adsorbate, and any that ran out of memory. The references' had like inputs, and are left out with their warnings. The first steps were stopped after six on purpose, which the DFT code can call a failure.", "run_times": ["relaxations with a learned potential, and not DFT (109 atoms): 26 s on one shared H100.", "search for poses with the learned potential PET-MAD-S 1.6.0 and D3 (109 atoms): 630 s on 16 vCPUs (Intel Xeon).", "r²SCAN+rVV10 first steps from several poses in the DFT code (109 atoms): 566 s on 8 vCPUs (AMD EPYC).", "r²SCAN+rVV10 forces at displaced structures, for vibrations, in the DFT code (109 atoms): 4,103 s on 8 vCPUs (AMD EPYC).", "r²SCAN+rVV10 single point (109 atoms): 1,031 s on 16 vCPUs (Intel Xeon).", "rev-vdW-DF2 relaxation (109 atoms): 95 s on 8 vCPUs (AMD EPYC).", "rev-vdW-DF2 single point (109 atoms): 103 s on 8 vCPUs (AMD EPYC).", "vdW-DF2 relaxation (109 atoms): 131 s on 8 vCPUs (AMD EPYC).", "vdW-DF2 single point (109 atoms): 169 s on 8 vCPUs (AMD EPYC)."]}